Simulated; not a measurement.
{"material": "amorphous Ta₇₄Mg₁₉Al₇ oxide", "nominal_atomic_percent": {"Al": 2.23, "Mg": 6.04, "O": 68.2, "Ta": 23.53}, "how_its_cells_were_made": "The learned potential PET-MAD-S 1.6 cooled 6 melts of about 101 atoms (starting temperature 3800 to 4300 K) at 84 to 94 K/ps, with its pressure corrected to DFT's, to 45% of their starting temperature, and then to 300 K in a few ps. VASP, in r²SCAN+rVV10 without spin, then relaxed each glass's atoms and volume at 0 K. Springs kept the hot anions from pairing. So fast a quench leaves more disorder than a real glass has, and the composition may really crystallise or unmix.", "cell": "Number 1 of 6. One cell's values scatter about the glass's.", "atoms_in_the_cell": {"Al": 2, "Mg": 6, "O": 69, "Ta": 24}, "structure": {"method": "A learned potential's quench, last relaxed in r²SCAN+rVV10 by our DFT code.", "cubic_cell_side_angstrom": 11.121, "positions_angstrom": {"Al": [[2.85, 8.15, 3.91], [5.68, 2.38, 8.81]], "Mg": [[2.87, 3.42, 8.13], [7.6, 5.0, 3.77], [5.53, 2.3, 2.93], [1.6, 3.77, 4.81], [5.36, 3.21, 5.77], [6.65, 11.1, 6.36]], "O": [[10.17, 2.39, 0.73], [1.13, 4.12, 8.83], [8.77, 10.95, 1.36], [10.86, 6.01, 8.98], [0.29, 3.27, 6.19], [5.86, 0.64, 1.79], [8.51, 3.83, 4.96], [0.11, 0.21, 9.81], [10.85, 5.78, 6.25], [5.76, 3.98, 3.9], [7.86, 7.36, 1.35], [1.84, 1.46, 8.23], [7.53, 2.0, 3.02], [5.16, 7.46, 0.49], [3.15, 4.05, 3.65], [2.35, 6.63, 10.68], [2.67, 0.08, 3.13], [8.24, 6.87, 8.56], [8.6, 5.2, 10.76], [7.2, 2.04, 6.28], [4.89, 5.47, 5.65], [2.6, 0.77, 0.01], [2.8, 6.51, 4.61], [10.4, 7.42, 10.96], [0.06, 8.17, 5.04], [7.7, 0.05, 4.54], [6.3, 9.53, 8.02], [3.95, 10.05, 1.13], [10.15, 2.13, 3.55], [6.51, 0.91, 8.37], [0.33, 11.03, 1.33], [6.28, 6.16, 3.0], [3.61, 5.62, 8.51], [1.77, 9.47, 10.75], [5.9, 5.6, 9.73], [1.84, 7.3, 7.0], [2.36, 4.02, 11.0], [8.75, 9.22, 9.88], [6.65, 9.39, 2.78], [4.04, 5.26, 1.72], [2.52, 9.44, 5.13], [4.03, 10.84, 9.4], [4.66, 2.96, 7.57], [1.27, 3.03, 2.24], [11.1, 5.0, 0.77], [8.45, 10.95, 7.58], [4.46, 7.68, 3.26], [2.36, 9.75, 7.92], [4.08, 2.22, 1.6], [9.64, 1.44, 6.2], [10.47, 7.08, 2.58], [8.9, 4.51, 7.77], [8.66, 6.52, 4.57], [8.61, 0.88, 9.87], [5.0, 2.14, 10.36], [10.78, 8.62, 7.9], [4.36, 7.92, 6.74], [9.01, 4.74, 2.24], [7.27, 3.2, 8.94], [10.31, 2.38, 8.29], [2.51, 4.46, 6.43], [4.28, 8.16, 9.29], [1.9, 8.6, 2.51], [4.66, 1.53, 4.56], [0.1, 4.77, 3.78], [0.41, 10.78, 6.45], [6.2, 10.57, 10.72], [1.97, 1.57, 5.49], [4.58, 10.72, 6.27]], "Ta": [[7.41, 10.46, 9.33], [10.42, 6.48, 4.47], [7.41, 0.01, 2.63], [2.08, 10.11, 1.47], [2.02, 10.92, 9.55], [1.06, 5.32, 10.38], [10.74, 4.49, 7.58], [9.77, 7.75, 9.18], [4.24, 6.61, 10.13], [9.46, 6.4, 1.2], [2.98, 3.66, 1.66], [6.06, 7.76, 2.06], [8.47, 1.7, 7.89], [1.0, 8.92, 6.49], [4.38, 9.45, 7.75], [8.54, 2.06, 4.71], [4.62, 0.54, 0.18], [3.25, 0.35, 4.86], [10.12, 0.64, 0.19], [4.47, 5.54, 3.72], [3.32, 6.13, 6.66], [10.56, 3.5, 2.35], [7.66, 5.11, 9.24], [0.46, 1.48, 6.92]]}}, "density": {"method": "The volume that VASP's r²SCAN+rVV10 gave after the learned potential's quench.", "known_error": "It was 4% from the measured density (root mean square) in 45 oxide glasses and dense films.", "g_per_cm3": 6.82}, "thermal_conductivity": {"method": "Calculated by the harmonic theory of Allen and Feldman, in r²SCAN+rVV10 without spin, by our plane-wave PAW DFT code. That relaxed the cell's atoms again at its volume, to 0.003 eV/Å, and found its force constants by perturbation theory, at 500 eV and Γ. They were interpolated to 4×4×4 wavevectors, with the long-ranged forces of the Born charges. A mode's diffusivity sums its couplings to the others by the heat flux, and we gave that sum's delta function a Gaussian's standard deviation of 1.1 meV, which is four spacings of the lower half of the modes. The modes have Bose–Einstein statistics, and the structure is frozen at every temperature. Anharmonicity, the long free paths of sound waves, any electrons' heat and a film's interfaces are left out.", "known_error": "It usually reads low, and it failed its check on films. For about 55 bulk oxide glasses at room temperature, it gave a median 0.8 of the measured value, and 0.65 to 1.1 for eight in ten. About a quarter of those were measured as diffusivities, which we multiplied by our own heat capacities. For 19 oxide and nitride films the median was 0.8 too, but that range was 0.5 to 1.6, and it predicted the changes between one laboratory's films no better than assuming none. In–Zn and In–Ga–Zn oxides read 0.45 to 0.75, and no oxide of Hf or Zr could be checked. Other temperatures are nearly unchecked, and the cold values can be much lower still, as Si₃N₄'s was at 100 K.", "at_300_k_w_per_m_k": 0.679, "along_x_y_and_z_at_300_k_w_per_m_k": [0.726, 0.586, 0.726], "by_temperature_w_per_m_k": {"100 K": 0.344, "150 K": 0.47, "200 K": 0.561, "250 K": 0.629, "300 K": 0.679, "400 K": 0.745, "500 K": 0.783, "600 K": 0.807}}, "dielectric_response": {"method": "Perturbation theory in r²SCAN+rVV10 by our DFT code, on a shifted 2×2×2 mesh, with the ions' part from the harmonic modes at Γ. One soft mode can dominate that part in a cell.", "known_error": "These weren't themselves checked against measurements. In 356 oxide cells both constants were a median 2% above those of a method in VASP, whose static constant erred by about 25% against measured oxides. That one was 1.6 to 1.8 times too high for five of nine films with much La or Zr, and only 0.4 to 0.6 of the four highest measured constants, those of Nb₂O₅, SrTa₂O₆, LaLuO₃ and a bismuth borate.", "electronic_dielectric_constant": 3.96, "static_dielectric_constant": 17.3, "mean_born_charges_e": {"Al": 2.97, "Mg": 2.25, "O": -2.36, "Ta": 5.98}}, "run_times": ["r²SCAN+rVV10 relaxation, perturbation theory with a field and Allen–Feldman sums in our DFT code (101 atoms): 814 s on 16 vCPUs (AMD EPYC)."]}